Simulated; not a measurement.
{"material": "amorphous LaAlO₃", "defect": "interstitial F", "method": "These results are calculated by density functional theory, in the hybrid HSE06 unless a key names another functional. The film is modelled by 6 periodic cells, with no surface, which were chosen from 8 for a low energy and a wide gap. First the learned potential PET-MAD-S 1.6 quenched them from the melt at about 60 K/ps, with springs to keep hot anions from pairing. r²SCAN then aged each by keeping whichever of over 100 local disturbances lowered it, and r²SCAN+rVV10 relaxed it to zero stress. Plain r²SCAN then relaxed its atoms once more. Each site is a random hollow of a cell. The film only relaxes about the defect, and isn't melted or annealed with it, so an impurity that was there during growth may be bonded otherwise. The search can move the defect by a bond or more, and to another place at each charge. Our plane-wave PAW DFT code relaxed each charge at fixed volume and spin, first in r²SCAN (500 eV) from distorted starts and from the neighbouring charges' structures, and then in HSE06 (450 eV) from the best of those, at the k-point (¼, ¼, ¼), with Γ too for the band edges. Spin–orbit coupling and zero-point motion are left out. Charged cells have Kumagai and Oba's correction, and vertical levels that of Gake et al., both in our own code, with the film's dielectric constants from perturbation theory in r²SCAN, at Γ in one to three of its cells.", "known_error": "In our tests, mostly on vacancies, H and main-group guests in oxides and nitrides, a site's thermodynamic level in HSE06 moved by 0.05 eV in VASP at the same structures (root mean square), by 0.2 in a cell four times as large, and by 0.2 with 60% more starts, which moved a mean of six sites by 0.1. Most hardly moved, and a few by 1 eV or more. Those starts moved HSE06's vertical levels by 0.4 eV, and formation energies in both HSE06 and r²SCAN by 0.2, apart from two sites in Si₃N₄. Where we compared them, HSE06's gaps of such cells lay from about 1.5 eV under measured ones (SiO₂ and AlN) to about 1 over (Nb₂O₅), so whether a level near an edge is in a real film's gap isn't settled.", "check_against_measurements": "In HSE06, eleven vertical levels in amorphous oxides were 0.9 eV from measured absorption, photoemission and detrapping energies (root mean square), which misses our bar of 0.6, though an absorption also has the attraction that these leave out. The error in a change was 1.2 eV, against 2.1 for predicting none. HSE06's thermodynamic levels in two silicate glasses failed against redox potentials in melts: under 80% of pairs were in order, and changes were worse than predicting none. A melt compensates each charge and these cells don't, and the errors follow the defect's charge, by about 1 eV for each unit.", "definitions": "A level is the Fermi level at which two relaxed charges are equal in energy, whatever barrier lies between them. A vertical level keeps the atoms of its first charge, and has no attraction between electron and hole. Each method's edges are its own highest filled and lowest empty levels of the same cell with nothing added. They can be tail states, and they and the film's own traps can lie on the miscoordinated atoms that a fast quench leaves. U is the level at which a charge gains an electron less that at which it loses one. It is given only at sites where every carrier is on or beside the defect, so its mean needn't be the difference of the mean levels. A carrier counts as spread if under about half of it lies in a sphere of 15 atoms' volume. So small a cell can't hold a shallow, hydrogen-like state. A state with no unpaired electron is spin-restricted. Each method has its own state of each charge, which is the lowest that it found, except that one with a spread carrier has to be 0.7 eV lower to count, and one with a carrier trapped elsewhere 0.5 eV. Charges that weren't tried can be lower, as the film itself can trap further carriers. A bond is any contact within 0.45 Å of the covalent radii's sum that no third atom bridges at over 80°. Formation energies have the Fermi level at the method's own valence edge, and exchange atoms with F₂ molecules. They leave out what the glass itself gained, where undoing the defect shows a gain. An atom's spin or share is that in its Voronoi cell.", "charges_tried": ["0", "−1"], "site": "5 of 6", "place_angstrom": [8.64, 2.22, 11.19], "the_host_cells_atoms_by_number_of_bonds_in_r2scan": {"Al": {"4": 17, "5": 4}, "La": {"5": 2, "6": 3, "7": 13, "8": 3}, "O": {"3": 23, "4": 38, "5": 2}}, "structure_before_relaxing_made_from_the_r2scan_host": {"lattice_angstrom": [[12.096, -0.073, 0.108], [-0.079, 11.02, -0.047], [0.104, -0.046, 11.244]], "positions_angstrom": {"Al1": [0.77, 8.32, 5.55], "Al2": [2.89, 8.77, 4.11], "Al3": [4.6, 5.72, 1.09], "Al4": [5.71, 1.34, 2.55], "Al5": [9.34, 0.6, 2.74], "Al6": [5.94, 9.63, 8.11], "Al7": [11.64, 0.06, 6.78], "Al8": [9.26, 5.46, 4.61], "Al9": [7.1, 4.08, 8.03], "Al10": [11.42, 5.72, 6.35], "Al11": [1.93, 6.3, 7.54], "Al12": [6.08, 7.78, 10.46], "Al13": [5.08, 6.49, 6.6], "Al14": [11.59, 6.5, 3.32], "Al15": [3.02, 8.82, 7.15], "Al16": [7.51, 5.33, 10.33], "Al17": [8.92, 10.6, 7.87], "Al18": [7.37, 9.77, 1.69], "Al19": [12.08, 1.27, 9.54], "Al20": [9.85, -0.16, 10.96], "Al21": [2.77, 9.16, 10.23], "La22": [2.31, 1.0, 4.18], "La23": [10.64, 4.57, 9.66], "La24": [2.7, 2.01, 0.45], "La25": [9.86, 9.1, 4.39], "La26": [9.48, 7.28, 0.85], "La27": [8.74, 2.22, 5.39], "La28": [1.43, 6.04, 11.43], "La29": [11.6, 3.18, 2.11], "La30": [7.63, 3.83, 2.19], "La31": [2.76, 5.39, 3.71], "La32": [8.23, 7.25, 7.61], "La33": [3.66, 0.78, 8.26], "La34": [4.22, 4.38, 9.4], "La35": [6.47, 6.92, 3.92], "La36": [6.75, 1.45, 10.27], "La37": [4.19, 9.48, 1.5], "La38": [0.3, 10.07, 1.31], "La39": [5.9, 10.49, 5.09], "La40": [1.32, 3.11, 7.17], "La41": [5.02, 3.24, 5.57], "La42": [11.62, 8.39, 9.1], "O43": [11.49, 2.68, 8.63], "O44": [7.3, 10.29, 7.16], "O45": [4.6, 9.65, 7.0], "O46": [2.32, 9.49, 5.63], "O47": [11.35, 8.01, 2.48], "O48": [9.45, 2.34, 2.91], "O49": [8.75, 7.04, 5.16], "O50": [3.62, 3.14, 7.52], "O51": [7.16, 2.69, 7.01], "O52": [4.24, 8.27, 10.6], "O53": [6.11, 10.66, 2.53], "O54": [11.71, 9.58, 5.78], "O55": [2.76, 3.28, 4.66], "O56": [4.47, 2.16, 10.04], "O57": [4.62, 8.75, 3.91], "O58": [11.27, 0.91, 11.1], "O59": [-0.23, -0.1, 8.42], "O60": [3.54, 6.91, 1.84], "O61": [8.41, 5.06, 8.61], "O62": [12.29, 3.92, 11.41], "O63": [4.32, 0.97, 5.65], "O64": [11.53, 6.98, 5.07], "O65": [2.51, 9.65, 8.6], "O66": [7.77, 4.57, 4.43], "O67": [1.98, 5.44, 9.04], "O68": [6.65, 3.78, 9.73], "O69": [1.1, 1.65, 2.17], "O70": [12.77, 1.2, 6.09], "O71": [11.29, 6.51, 10.73], "O72": [5.56, -0.17, 9.3], "O73": [1.31, 8.35, 10.8], "O74": [10.83, -0.25, 2.89], "O75": [5.66, 6.04, -0.34], "O76": [2.19, 9.79, 2.88], "O77": [5.73, 5.24, 2.34], "O78": [1.04, 5.3, 6.37], "O79": [2.63, 10.62, 0.06], "O80": [8.4, 11.07, 4.15], "O81": [8.85, 0.26, 9.56], "O82": [6.43, 9.0, 0.47], "O83": [10.46, 9.27, 11.1], "O84": [8.1, 8.48, 2.64], "O85": [10.34, 4.51, 5.63], "O86": [10.87, 6.28, 7.9], "O87": [10.03, 5.63, 3.01], "O88": [1.72, 1.71, 9.43], "O89": [9.61, 9.0, 7.96], "O90": [6.29, 7.61, 6.07], "O91": [1.84, 7.41, 4.37], "O92": [8.64, 4.79, 0.24], "O93": [3.54, 7.05, 7.26], "O94": [5.81, 5.16, 7.52], "O95": [4.0, 1.18, 2.36], "O96": [3.38, 4.54, 0.5], "O97": [6.25, 8.08, 8.74], "O98": [9.91, 0.51, 6.69], "O99": [7.94, 7.06, 10.34], "O100": [1.18, 7.84, 7.22], "O101": [4.66, 5.67, 5.09], "O102": [8.62, 0.02, 1.17], "O103": [6.44, 2.14, 1.2], "O104": [12.73, 5.33, 2.68], "O105": [6.43, 2.05, 4.0], "F106": [8.64, 2.22, 11.19]}}, "gap_in_hse06_ev": 5.19, "gap_in_r2scan_ev": 4.09, "levels": [{"charges": "0/−1", "above_valence_edge_in_hse06_ev": 0.94, "below_conduction_edge_in_hse06_ev": 4.25, "above_valence_edge_in_r2scan_ev": 0.23, "notes_on_hse06": ["Here a carrier lies mainly on the film's atoms beyond the defect's first neighbours at charge 0, in a trap that the film has anyway or that the defect made."]}], "gained_by_the_glass_itself_in_hse06_ev": 0.02, "gained_by_the_glass_itself_in_r2scan_ev": 0.12, "states_in_hse06": [{"charge": "0", "unpaired_electrons": 1, "carriers": "some trapped elsewhere in the film", "lowest_of_the_charges_tried_at_fermi_levels": "below 0.94 eV", "formation_energy_in_hse06_ev": -2.6, "formation_energy_in_r2scan_ev": -2.95, "bonds_of_the_added_F": "La at 2.48, La at 2.58, La at 2.69 Å", "atoms_with_most_spin": [{"atom": "O62", "spin": 0.9, "from_the_added_atom_angstrom": 3.1, "bonds": "La at 2.42, La at 2.57, La at 2.62 Å"}], "unpaired_electrons_tried_in_either_method": [1], "starts": {"HSE06": 2, "r²SCAN": 22}, "largest_force_ev_per_angstrom": 0.035, "relaxed_positions_of_atoms_that_moved_over_0.15_angstrom": {"Al3": [4.48, 5.81, 1.08], "Al5": [9.25, 0.56, 2.93], "Al12": [5.68, 8.03, 10.44], "Al16": [7.26, 5.51, 10.74], "Al21": [2.54, 9.36, 10.18], "La23": [10.3, 4.6, 9.51], "La27": [8.88, 2.58, 5.87], "La29": [11.44, 3.17, 2.15], "La30": [7.62, 3.66, 2.32], "La32": [8.24, 7.07, 7.54], "La37": [4.06, 9.61, 1.51], "La40": [1.24, 3.13, 7.32], "La42": [11.47, 8.33, 9.09], "O43": [11.43, 2.68, 8.8], "O48": [9.46, 2.29, 3.21], "O51": [6.82, 2.57, 7.21], "O52": [4.01, 8.48, 10.54], "O55": [2.83, 3.29, 4.52], "O58": [11.3, 0.75, 11.14], "O60": [3.32, 7.01, 1.63], "O61": [8.72, 4.43, 7.61], "O62": [12.83, 3.64, 11.41], "O65": [2.51, 9.81, 8.53], "O68": [6.96, 4.0, 9.83], "O71": [11.31, 6.27, 10.79], "O73": [1.15, 8.44, 10.68], "O75": [5.52, 6.3, -0.35], "O77": [5.29, 5.25, 2.51], "O79": [2.41, 10.71, 0.11], "O80": [8.27, 10.87, 4.21], "O83": [10.3, 9.17, 11.09], "O85": [10.52, 4.48, 5.51], "O87": [10.17, 5.58, 3.0], "O89": [9.54, 8.95, 7.83], "O92": [7.74, 5.6, 1.13], "O94": [5.9, 5.3, 7.66], "O95": [3.91, 1.11, 2.25], "O97": [6.41, 8.16, 8.88], "O99": [8.52, 6.34, 9.9], "O105": [6.28, 2.09, 3.89], "F106": [9.71, 3.47, 11.76]}}, {"charge": "−1", "unpaired_electrons": 0, "lowest_of_the_charges_tried_at_fermi_levels": "above 0.94 eV", "formation_energy_in_hse06_ev": -1.66, "formation_energy_in_r2scan_ev": -2.73, "correction_included_in_hse06_ev": 0.06, "bonds_of_the_added_F": "La at 2.54, La at 2.55, La at 2.66 Å", "unpaired_electrons_tried_in_either_method": [0], "starts": {"HSE06": 1, "r²SCAN": 12}, "largest_force_ev_per_angstrom": 0.029, "relaxed_positions_of_atoms_that_moved_over_0.15_angstrom": {"Al4": [5.58, 1.35, 2.44], "Al5": [9.25, 0.58, 2.93], "Al12": [5.68, 8.03, 10.44], "Al16": [7.27, 5.5, 10.73], "Al21": [2.52, 9.31, 10.2], "La23": [10.33, 4.54, 9.53], "La24": [2.49, 2.14, 0.37], "La27": [8.9, 2.57, 5.83], "La30": [7.63, 3.65, 2.32], "La32": [8.26, 7.05, 7.55], "La37": [4.04, 9.63, 1.51], "La42": [11.48, 8.3, 9.12], "O48": [9.43, 2.29, 3.23], "O51": [6.84, 2.56, 7.17], "O52": [4.02, 8.49, 10.56], "O55": [2.82, 3.29, 4.51], "O58": [11.3, 0.73, 11.11], "O60": [3.33, 6.97, 1.65], "O61": [8.74, 4.42, 7.62], "O62": [12.84, 3.64, 11.54], "O68": [6.95, 3.98, 9.81], "O71": [11.27, 6.24, 10.82], "O73": [1.13, 8.37, 10.68], "O75": [5.53, 6.3, -0.36], "O77": [5.31, 5.24, 2.52], "O79": [2.36, 10.68, 0.11], "O80": [8.26, 10.88, 4.19], "O83": [10.29, 9.16, 11.09], "O85": [10.52, 4.49, 5.51], "O89": [9.54, 8.92, 7.84], "O92": [7.74, 5.6, 1.12], "O94": [5.92, 5.28, 7.65], "O95": [3.88, 1.13, 2.22], "O96": [3.44, 4.58, 0.36], "O97": [6.41, 8.14, 8.88], "O99": [8.53, 6.32, 9.89], "O105": [6.26, 2.09, 3.87], "F106": [9.64, 3.43, 11.71]}}]}